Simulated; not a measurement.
{"formula": "Ti5MoC6", "space_group": "C2/m", "property": "electric field gradients and quadrupole couplings", "method": {"name": "r²SCAN", "program": "dft", "known_error": "In our tests on 74 crystals, 83 quadrupole couplings of various elements lay typically 10% from the measured ones, and within 25% four times in five, though small ones can be far off."}, "notes": ["The gradients are for atoms at rest. Vzz is the tensor's principal value of largest size. A coupling is the size of eQVzz/h, for the isotope's tabulated quadrupole moment Q (Stone, IAEA, INDC(NDS)-0833, 2021). A site's number counts its element's sites in the structure's order."], "caution": "Some of these results are doubtful; see the notes after them.", "structure": {"cell": {"a": 5.296, "b": 9.176, "c": 5.296, "beta": 109.46}, "sites": [["Ti", "2a", 0, 0, 0], ["Ti", "4g", 0, 0.3319, 0], ["Ti", "4h", 0, 0.1666, 0.5], ["Mo", "2d", 0, 0.5, 0.5], ["C", "4i", 0.2497, 0, 0.7502], ["C", "8j", 0.2498, 0.167, 0.2507]], "relaxed_in": "r²SCAN", "starting_structure": "a calculated one from the Alexandria database"}, "values": {"sites": {"Ti1": {"Vzz_1e21_V_per_m2": 1.26, "asymmetry": 0.75, "Vzz_axis": "at 84° to its shortest bond (to C)", "isotope": "49Ti", "quadrupole_coupling_size_MHz": 7.51, "highest_NQR_line_MHz": 1.51}, "Ti2": {"Vzz_1e21_V_per_m2": -0.72, "asymmetry": 0.9, "Vzz_axis": "at 57° to its shortest bond (to C)", "isotope": "49Ti", "quadrupole_coupling_size_MHz": 4.31, "highest_NQR_line_MHz": 0.844}, "Ti3": {"Vzz_1e21_V_per_m2": -0.95, "asymmetry": 0.06, "Vzz_axis": "at 51° to its shortest bond (to C)", "isotope": "49Ti", "quadrupole_coupling_size_MHz": 5.69, "highest_NQR_line_MHz": 1.22}, "Mo": {"Vzz_1e21_V_per_m2": 0.52, "asymmetry": 0.22, "isotope": "95Mo", "quadrupole_coupling_size_MHz": 0.274, "highest_NQR_line_MHz": 0.082}, "C1": {"Vzz_1e21_V_per_m2": 0.1, "asymmetry": 0.21}, "C2": {"Vzz_1e21_V_per_m2": -0.12, "asymmetry": 0.51}}}, "ground_state": {"method": "r²SCAN", "program": "dft", "energy_above_hull_meV_per_atom": 18, "magnetic_order": "none"}, "notes_on_the_results": {"notes": ["At Mo, C1 and C2, a coarser mesh of k-points may change the gradient by up to a quarter, or by 0.04 × 10²¹ V/m² where it is small.", "Where the asymmetry is near 1, Vzz's sign and axis say little."]}, "run_times": {"this_property": ["r²SCAN single point with electric field gradients, 2 runs (12 atoms): 10 s (768 k-points) and 17 s (12×12×12 k-mesh) on 16 vCPUs (AMD EPYC)."]}}